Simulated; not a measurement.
{"formula": "Nb12AlSn3", "space_group": "Pmmm", "property": "Mössbauer parameters", "of": {"nucleus": "119Sn"}, "method": {"name": "r²SCAN", "program": "dft", "known_error": "In our tests its isomer shifts missed 27 measured ones by 0.12 mm/s on average, and its splittings were typically a quarter off, and too large for tin(II)."}, "notes": ["The parameters are for atoms at rest. Velocities are for the γ ray of 23.87 keV. The splitting has the sign of eQVzz, for the excited level's tabulated quadrupole moment Q of −132 mb (Stone, IAEA, INDC(NDS)-0833, 2021). A site's number counts its element's sites in the structure's order.", "The isomer shift is against CaSnO₃ or SnO₂, from the density at the nucleus by a straight line that is fitted to the measured shifts of 27 sites. How well it ranks similar crystals hasn't been tested.", "Spin–orbit coupling is left out, which can move the gradients at and beside Sn. In our tests it moved some heavy elements' by next to nothing, and Bi's in Bi₂Se₃ by over half.", "Where the asymmetry is near 1, the signs and Vzz's axis say little."], "values": {"sites": {"Sn1": {"isomer_shift_mm_per_s": 1.4, "quadrupole_splitting_mm_per_s": -0.25, "Vzz_1e21_V_per_m2": 2.95, "asymmetry": 0.44, "Vzz_axis": "along c"}, "Sn2": {"isomer_shift_mm_per_s": 1.41, "quadrupole_splitting_mm_per_s": -0.02, "Vzz_1e21_V_per_m2": 0.27, "asymmetry": 0.87, "Vzz_axis": "along c"}}, "mean_isomer_shift_mm_per_s": 1.41}, "structure": {"cell": {"a": 5.266, "b": 5.277, "c": 10.566}, "sites": [["Nb", "2i", 0.2625, 0, 0], ["Nb", "2j", 0.246, 0, 0.5], ["Nb", "2r", 0, 0.5, 0.1199], ["Nb", "2r", 0, 0.5, 0.3737], ["Nb", "4v", 0.5, 0.2562, 0.2431], ["Al", "1f", 0.5, 0.5, 0], ["Sn", "1h", 0.5, 0.5, 0.5], ["Sn", "2q", 0, 0, 0.2495]], "relaxed_in": "r²SCAN", "starting_structure": "a calculated one from the Alexandria database"}, "ground_state": {"method": "r²SCAN", "program": "dft", "energy_above_hull_meV_per_atom": 11, "magnetic_order": "none"}, "notes_on_the_results": {"notes": ["By Löwdin's projections, Sn1's valence shell holds 1.19 s and 3.00 p electrons, of which the p orbital along the axis of Vzz holds 0.98 electrons, and the two across it 1.01 each on average; Sn2's valence shell holds 1.19 s and 3.02 p electrons, of which the p orbital along the axis of Vzz holds 1.00 electrons, and the two across it 1.01 each on average. These counts move charge from anions to cations, so they compare only between sites with like neighbours, and to about 0.03 electron. In our tests an imbalance of under 0.2 electron followed the gradient poorly. In a few test crystals an s electron was worth about +3.6 mm/s of shift, and a p electron −0.4."]}, "run_times": {"this_property": ["r²SCAN single point with electric field gradients, 2 runs (16 atoms): 15 s (294 k-points) and 21 s (648 k-points) on 16 vCPUs (AMD EPYC).", "r²SCAN single point (16 atoms, 294 k-points): 19 s on 16 vCPUs (AMD EPYC).", "Together these used 15 vCPU-minutes."]}}